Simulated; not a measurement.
{"formula": "W2Mo5Cr", "space_group": "P2/m", "property": "plasma frequency and Fermi velocity", "method": {"name": "r²SCAN", "program": "The DFT code and BoltzTraP2 26.3.1", "known_error": "In our tests on 28 metals, its plasma frequencies missed the measured ones by 13% in the median and were mostly too high, most of all in the magnets Fe and FeSn, at 1.7 and 2.6 times the measured."}, "notes": ["BoltzTraP2 interpolated the bands from 1744 irreducible k-points. The sums over the Fermi surface are at 300 K, without spin–orbit coupling. The plasma frequency is Drude's, unscreened. All electrons are taken to have one mean free path λ, which isn't calculated. Correlations that make electrons heavier are left out.", "These are the figures of the magnetic order that is given, and can change much with that order.", "The remaining notes are on the crystal's structure and ground state.", "r²SCAN puts the magnetic metals Cr, Fe and Co too low in energy beside many of their compounds, so one that has been made can seem unstable, most of all where that element is among its competing phases.", "r²SCAN can give a metal moments that are too large, or that the real one lacks, and can choose the wrong order."], "structure": {"cell": {"a": 5.423, "b": 4.422, "c": 10.369, "beta": 99.99}, "sites": [["W", "2m", 0.1294, 0, 0.3764], ["W", "2m", 0.3768, 0, 0.1236], ["Mo", "1b", 0, 0.5, 0], ["Mo", "1f", 0, 0.5, 0.5], ["Mo", "2m", 0.1285, 0, 0.8764], ["Mo", "2m", 0.376, 0, 0.6247], ["Mo", "2n", 0.2514, 0.5, 0.2488], ["Mo", "2n", 0.2517, 0.5, 0.7493], ["Cr", "1e", 0.5, 0.5, 0], ["Cr", "1h", 0.5, 0.5, 0.5]], "relaxed_in": "r²SCAN", "starting_structure": "a calculated one from the Alexandria database"}, "values": {"plasma_frequency_eV": 5.19, "rms_fermi_velocity_1e5_m_per_s": 6.1, "resistivity_times_mean_free_path_1e-16_ohm_m2": 12.2, "lowest_plasma_frequency_eV": 4.97, "highest_plasma_frequency_eV": 5.43, "resistivity_times_mean_free_path_along_best_axis_1e-16_ohm_m2": 11.0, "resistivity_times_mean_free_path_along_worst_axis_1e-16_ohm_m2": 13.5, "spin_polarisation_of_current_percent": 0}, "ground_state": {"method": "r²SCAN", "program": "dft", "energy_above_hull_meV_per_atom": 72, "magnetic_order": "ferrimagnetic"}, "notes_on_the_results": {"notes": ["The plasma frequency is 5.43 eV at 5° from a, 5.16 along b and 4.97 at 5° from the normal to the ab plane, with a root mean square of 5.19.", "The resistivity times λ is 11.0 × 10⁻¹⁶ Ω m² along a, 12.3 along b and 13.5 normal to the ab plane, with a harmonic mean of 12.2.", "The mean plasma frequency is 3.66 eV for the spin of the positive moments and 3.67 eV for the spin of the negative moments, which add in squares. In these sums the two spins have 0.18 and 0.24 states per eV and atom, with root-mean-square velocities of 6.58 and 5.72 × 10⁵ m/s. With one relaxation time, the current's spin polarisation is 0%."]}, "run_times": {"this_property": ["r²SCAN single point with band energies, 12 runs (16 atoms, 360 k-points, spin-polarised): from 52 s (bands at 349 k-points) to 88 s (bands at 320 k-points) on 16 vCPUs, summing to 13 min.", "BoltzTraP2, band interpolation and Boltzmann transport, 4 runs (16 atoms): from 14 s (28 bands, 238 irreducible k-points) to 32 s (28 bands, 1,744 irreducible k-points) on 4 vCPUs (AMD EPYC), summing to 77 s.", "Together these used 3.6 vCPU-hours."]}}